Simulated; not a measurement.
{"formula": "Th3P4", "space_group": "I-43d", "property": "infrared spectrum", "method": {"name": "r²SCAN, from the harmonic vibrations at Γ and the Born charges", "program": "dft", "known_error": "In our tests of r²SCAN on 200 measured infrared and Raman lines of 41 crystals, half of the frequencies were within 1.6% and nine in ten within 7%, soft ones worst, but no intensity was compared with a measurement."}, "notes": ["By symmetry, the optical modes are A1 + 3E, seen in Raman spectra alone; 5T2, seen in both Raman and infrared spectra; and 2A2 + 5T1, seen in neither.", "Only a few kinds of bond are examined in naming a mode's motion, so it may also stretch others.", "The lines are at their harmonic, transverse frequencies. Stability away from Γ wasn't calculated. Intensities are areas, averaged over directions and for a mole of the formula as it's written. A relative one has the largest as 100, and is null where symmetry forbids the line. Only the main shares of the kinetic energy are given.", "The values leave out spin–orbit coupling.", "The remaining notes are on the crystal's structure and ground state.", "With spin–orbit coupling a gap in r²SCAN is usually too narrow, so it needn't be nearer the real one than the gap without."], "values": {"infrared_active_lines": 5, "strongest_line_cm-1": 211, "its_intensity_km_per_mol": 3867, "total_intensity_km_per_mol": 6997, "highest_polar_longitudinal_frequency_cm-1": 292, "lines": [{"frequency_cm-1": 78, "symmetry": "T2", "relative_intensity": 0, "raman_active": true, "kinetic_energy": "Th 99%"}, {"frequency_cm-1": 85, "symmetry": "E", "relative_intensity": null, "raman_active": true, "kinetic_energy": "Th 99%"}, {"frequency_cm-1": 90, "symmetry": "T1", "relative_intensity": null, "raman_active": false, "kinetic_energy": "Th 98%"}, {"frequency_cm-1": 113, "symmetry": "A2", "relative_intensity": null, "raman_active": false, "kinetic_energy": "Th 98%"}, {"frequency_cm-1": 113, "symmetry": "T1", "relative_intensity": null, "raman_active": false, "kinetic_energy": "Th 96%"}, {"frequency_cm-1": 129, "symmetry": "T2", "relative_intensity": 0, "raman_active": true, "kinetic_energy": "Th 98%"}, {"frequency_cm-1": 211, "symmetry": "T2", "relative_intensity": 100, "raman_active": true, "kinetic_energy": "P 90%", "motion": "stretches Th–P"}, {"frequency_cm-1": 213, "symmetry": "A1", "relative_intensity": null, "raman_active": true, "kinetic_energy": "P 100%", "motion": "stretches Th–P"}, {"frequency_cm-1": 215, "symmetry": "T1", "relative_intensity": null, "raman_active": false, "kinetic_energy": "P 98%", "motion": "stretches Th–P"}, {"frequency_cm-1": 220, "symmetry": "T2", "relative_intensity": 78, "raman_active": true, "kinetic_energy": "P 93%", "motion": "stretches Th–P"}, {"frequency_cm-1": 238, "symmetry": "T1", "relative_intensity": null, "raman_active": false, "kinetic_energy": "P 96%", "motion": "stretches Th–P"}, {"frequency_cm-1": 239, "symmetry": "T2", "relative_intensity": 2, "raman_active": true, "kinetic_energy": "P 99%", "motion": "stretches Th–P"}, {"frequency_cm-1": 270, "symmetry": "E", "relative_intensity": null, "raman_active": true, "kinetic_energy": "P 100%", "motion": "stretches Th–P"}, {"frequency_cm-1": 272, "symmetry": "A2", "relative_intensity": null, "raman_active": false, "kinetic_energy": "P 98%", "motion": "stretches Th–P"}, {"frequency_cm-1": 285, "symmetry": "E", "relative_intensity": null, "raman_active": true, "kinetic_energy": "P 99%", "motion": "stretches Th–P"}, {"frequency_cm-1": 301, "symmetry": "T1", "relative_intensity": null, "raman_active": false, "kinetic_energy": "P 99%", "motion": "stretches Th–P"}]}, "structure": {"cell": {"a": 8.674}, "sites": [["Th", "12a", 0.375, 0, 0.25], ["P", "16c", 0.078, 0.078, 0.078]], "relaxed_in": "r²SCAN", "starting_structure": "a measured one from the Crystallography Open Database"}, "ground_state": {"method": "r²SCAN", "program": "dft", "energy_above_hull_meV_per_atom": 0, "magnetic_order": "none"}, "notes_on_the_results": {"notes": ["The Born charges, as means over directions and each element's atoms, are 5.26 for Th and −3.94 for P. A flat surface's strongest phonon polariton, at which the permittivity is −1, lies at 288 cm⁻¹.", "The remaining notes are on the crystal's structure and ground state.", "At its size, the gap in r²SCAN is typically 20 to 40% too narrow, by our tests, and can be under half the real one."]}, "run_times": {"this_property": ["r²SCAN DFPT Γ-point phonons, permittivity and Born charges with their ground state (14 atoms, 5×5×5 k-mesh, further k-points of its own for the field's response): 54 s on 16 vCPUs (AMD EPYC)."]}}